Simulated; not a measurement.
{"formula": "VNiIr2", "space_group": "P4/mmm", "property": "Bader charges", "method": {"name": "r²SCAN, with Bader's analysis of the density", "program": "our DFT code", "known_error": "In our tests on over 100 crystals, our DFT code's and VASP's mean charges of an element differed by 0.01 e in the median, and by about 0.3 e at most, in perchlorates, where our DFT code's match a calculation with all the electrons."}, "notes": ["A Bader charge is not an oxidation state: in a salt it's usually smaller, and in an alloy it also counts how the atoms share the space.", "Our own script averages the atoms' charges, and gives any maximum of the density on a bond between two like atoms of a non-metal or metalloid to those atoms.", "Electrons between the atoms, as in an electride, count as an atom's unless the density has a maximum there.", "The values leave out spin–orbit coupling."], "caution": "The crystal's structure or ground state is in some doubt; see the notes after the results.", "values": {"mean_charges_e": {"V": 1.36, "Ni": 0.08, "Ir": -0.72}, "mean_basin_volumes_Å3": {"V": 8.5, "Ni": 10.2, "Ir": 16.5}}, "structure": {"cell": {"a": 3.81, "c": 3.569}, "sites": [["V", "1a", 0, 0, 0], ["Ni", "1c", 0.5, 0.5, 0], ["Ir", "2e", 0, 0.5, 0.5]], "relaxed_in": "r²SCAN", "starting_structure": "a calculated one from the Alexandria database"}, "ground_state": {"method": "r²SCAN", "program": "our DFT code", "energy_above_hull_meV_per_atom": 38, "magnetic_order": "ferrimagnetic", "kind_of_order_is_decided_in_this_method": false}, "notes_on_the_results": {"notes": ["The remaining notes are on the crystal's structure and ground state.", "Another structure of this formula, one built by analogy with a form of VCo₂Ni, in space group R-3m, lies 24 meV per atom below the crystal.", "The magnetic order is undecided, since the lowest states are too close to rank with confidence. DFT often gives a metal weak moments that the real one lacks, so this one's may not be real."]}, "run_times": {"this_property": ["Our DFT code, r²SCAN single point with Bader charges (4 atoms, 4,056 k-points, spin-polarised): 1.8 min on 4 vCPUs (AMD EPYC)."]}}